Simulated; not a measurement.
{"formula": "Sc4SnAsTe2", "space_group": "P2/m", "property": "Bader charges", "method": {"name": "r²SCAN, with Bader's analysis of the density", "program": "our DFT code", "known_error": "In our tests on over 100 crystals, our DFT code's and VASP's mean charges of an element differed by 0.01 e in the median, and by about 0.3 e at most, in perchlorates, where our DFT code's match a calculation with all the electrons."}, "notes": ["A Bader charge is not an oxidation state: in a salt it's usually smaller, and in an alloy it also counts how the atoms share the space.", "Our own script averages the atoms' charges, and gives any maximum of the density on a bond between two like atoms of a non-metal or metalloid to those atoms.", "Electrons between the atoms, as in an electride, count as an atom's unless the density has a maximum there.", "The values leave out spin–orbit coupling."], "structure": {"cell": {"a": 7.093, "b": 4.075, "c": 7.134, "beta": 109.14}, "sites": [["Sc", "2m", 0.2681, 0, 0.7789], ["Sc", "2n", 0.2524, 0.5, 0.2296], ["Sn", "1a", 0, 0, 0], ["As", "1e", 0.5, 0.5, 0], ["Te", "1f", 0, 0.5, 0.5], ["Te", "1g", 0.5, 0, 0.5]], "relaxed_in": "r²SCAN", "starting_structure": "a calculated one from the Alexandria database"}, "values": {"mean_charges_e": {"Sc": 1.58, "Sn": -1.77, "As": -1.85, "Te": -1.35}, "mean_basin_volumes_Å3": {"Sc": 12.2, "Sn": 37.0, "As": 32.7, "Te": 38.1}}, "ground_state": {"method": "r²SCAN", "program": "our DFT code", "energy_above_hull_meV_per_atom": 48, "magnetic_order": "none"}, "run_times": {"this_property": ["Our DFT code, r²SCAN single point with Bader charges (8 atoms, 432 k-points): 37 s on 16 vCPUs (Intel Xeon)."]}}